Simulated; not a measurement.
{"material": "amorphous Hf₅₆Ti₄₄ oxide", "nominal_atomic_percent": {"Hf": 18.67, "O": 66.67, "Ti": 14.67}, "how_its_cells_were_made": "The learned potential PET-MAD-S 1.6 cooled 6 melts of about 102 atoms (starting temperature 3900 to 4400 K) at 87 to 97 K/ps, with its pressure corrected to DFT's, to 45% of their starting temperature, and then to 300 K in a few ps. VASP, in r²SCAN+rVV10 without spin, then relaxed each glass's atoms and volume at 0 K. Springs kept the hot anions from pairing. So fast a quench leaves more disorder than a real glass has, and the composition may really crystallise or unmix.", "cell": "Number 3 of 5. One cell's values scatter about the glass's.", "atoms_in_the_cell": {"Hf": 19, "O": 68, "Ti": 15}, "structure": {"method": "A learned potential's quench, last relaxed in r²SCAN+rVV10 by our DFT code.", "cubic_cell_side_angstrom": 10.672, "positions_angstrom": {"Hf": [[3.12, 7.68, 7.17], [0.86, 6.57, 2.33], [2.88, 3.77, 7.52], [5.02, 0.2, 2.28], [3.46, 5.69, 10.48], [5.26, 1.76, 5.78], [3.17, 1.53, 10.65], [0.74, 6.44, 9.13], [3.72, 9.02, 10.42], [0.3, 10.17, 9.67], [8.63, 10.64, 1.24], [8.06, 0.57, 8.46], [7.35, 8.16, 9.96], [5.71, 2.81, 9.01], [5.66, 8.02, 5.11], [7.79, 7.87, 2.71], [1.7, 2.23, 4.67], [7.22, 2.79, 1.16], [5.75, 5.55, 7.44]], "O": [[3.74, 7.35, 4.86], [5.46, 8.3, 9.84], [7.2, 9.13, 1.25], [3.64, 1.71, 1.92], [5.98, 1.07, 7.73], [0.87, 10.64, 7.65], [0.36, 3.0, 3.2], [9.37, 4.35, 5.5], [4.96, 3.51, 7.1], [7.32, 6.55, 8.58], [1.56, 0.56, 3.5], [1.95, 8.87, 6.15], [7.27, 6.72, 0.9], [4.92, 5.01, 9.28], [1.14, 2.77, 7.79], [3.75, 5.64, 6.75], [0.28, 5.85, 4.18], [4.73, 4.67, 4.26], [6.9, 0.95, 1.89], [3.39, 9.59, 1.78], [1.81, 4.28, 5.73], [6.57, 6.04, 5.66], [2.78, 3.59, 3.61], [9.94, 1.14, 9.16], [2.83, 7.38, 9.21], [6.05, 6.83, 3.34], [0.27, 8.41, 8.69], [5.11, 9.14, 3.41], [10.34, 4.8, 1.69], [7.62, 8.52, 4.69], [7.17, 4.09, 8.14], [8.81, 9.76, 10.04], [10.05, 5.2, 8.0], [5.24, 7.75, 7.13], [7.1, 9.44, 8.31], [3.68, 2.41, 8.96], [6.17, 3.94, 2.47], [9.45, 6.54, 10.07], [2.19, 10.48, 10.19], [10.56, 1.82, 5.5], [8.26, 5.66, 3.1], [2.71, 6.17, 3.03], [8.24, 4.31, 10.67], [9.22, 1.95, 1.16], [0.03, 10.26, 1.17], [5.06, 1.52, 3.84], [10.55, 9.64, 4.86], [9.03, 9.83, 3.03], [3.25, 1.97, 5.98], [9.66, 7.41, 1.97], [1.55, 8.39, 2.9], [3.49, 4.32, 1.2], [4.73, 0.14, 0.1], [8.69, 2.09, 7.2], [9.14, 10.11, 6.87], [2.14, 4.85, 9.13], [3.7, 9.54, 8.24], [7.72, 0.83, 5.01], [9.87, 7.4, 6.21], [5.34, 10.04, 5.9], [1.39, 6.51, 7.14], [6.73, 3.24, 5.35], [1.36, 2.38, 0.39], [1.39, 6.42, 0.41], [8.47, 3.07, 3.43], [7.34, 1.76, 9.88], [3.92, 7.31, 1.07], [5.4, 2.83, 0.33]], "Ti": [[6.54, 5.12, 3.99], [10.63, 1.59, 7.37], [8.38, 2.55, 5.38], [10.61, 5.83, 6.12], [0.51, 9.92, 3.03], [8.7, 9.99, 5.07], [8.45, 5.12, 8.9], [0.27, 9.04, 6.69], [9.66, 4.4, 3.67], [4.27, 3.4, 2.52], [3.09, 5.32, 4.67], [8.83, 5.85, 0.97], [0.08, 2.92, 1.42], [5.38, 9.77, 7.69], [3.59, 8.02, 2.78]]}}, "density": {"method": "The volume that VASP's r²SCAN+rVV10 gave after the learned potential's quench.", "known_error": "It was 4% from the measured density (root mean square) in 45 oxide glasses and dense films.", "g_per_cm3": 7.1}, "thermal_conductivity": {"method": "Calculated by the harmonic theory of Allen and Feldman, in r²SCAN+rVV10 without spin, by our plane-wave PAW DFT code. That relaxed the cell's atoms again at its volume, to 0.003 eV/Å, and found its force constants by perturbation theory, at 500 eV and Γ. They were interpolated to 4×4×4 wavevectors, with the long-ranged forces of the Born charges. A mode's diffusivity sums its couplings to the others by the heat flux, and we gave that sum's delta function a Gaussian's standard deviation of 1.2 meV, which is four spacings of the lower half of the modes. The modes have Bose–Einstein statistics, and the structure is frozen at every temperature. Anharmonicity, the long free paths of sound waves, any electrons' heat and a film's interfaces are left out.", "known_error": "It usually reads low, and it failed its check on films. For about 55 bulk oxide glasses at room temperature, it gave a median 0.8 of the measured value, and 0.65 to 1.1 for eight in ten. About a quarter of those were measured as diffusivities, which we multiplied by our own heat capacities. For 19 oxide and nitride films the median was 0.8 too, but that range was 0.5 to 1.6, and it predicted the changes between one laboratory's films no better than assuming none. In–Zn and In–Ga–Zn oxides read 0.45 to 0.75, and no oxide of Hf or Zr could be checked. Other temperatures are nearly unchecked, and the cold values can be much lower still, as Si₃N₄'s was at 100 K.", "cautions": ["Some of these results are doubtful; see the notes after them."], "at_300_k_w_per_m_k": 0.891, "along_x_y_and_z_at_300_k_w_per_m_k": [0.883, 0.858, 0.932], "by_temperature_w_per_m_k": {"100 K": 0.41, "150 K": 0.583, "200 K": 0.718, "250 K": 0.818, "300 K": 0.891, "400 K": 0.985, "500 K": 1.04, "600 K": 1.07}, "notes_on_the_results": {"cautions": ["In this cell, some interpolated modes away from Γ are imaginary, and are left out."]}}, "dielectric_response": {"method": "Perturbation theory in r²SCAN+rVV10 by our DFT code, on a shifted 2×2×2 mesh, with the ions' part from the harmonic modes at Γ. One soft mode can dominate that part in a cell.", "known_error": "These weren't themselves checked against measurements. In 356 oxide cells both constants were a median 2% above those of a method in VASP, whose static constant erred by about 25% against measured oxides. That one was 1.6 to 1.8 times too high for five of nine films with much La or Zr, and only 0.4 to 0.6 of the four highest measured constants, those of Nb₂O₅, SrTa₂O₆, LaLuO₃ and a bismuth borate.", "electronic_dielectric_constant": 4.77, "static_dielectric_constant": 22.2, "mean_born_charges_e": {"Hf": 5.24, "O": -2.51, "Ti": 4.76}}, "notes_on_the_results": {"remarks": ["One melt gave no relaxation. The relaxation stalled."]}, "run_times": ["r²SCAN+rVV10 relaxation, perturbation theory with a field and Allen–Feldman sums in our DFT code (102 atoms): 844 s on 16 vCPUs (AMD EPYC)."]}